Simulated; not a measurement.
{"formula": "La2Mn2Zn15", "space_group": "R-3m", "property": "magnetic ground state among collinear orders", "method": {"name": "r²SCAN", "program": "dft", "known_error": "On metals of V to Ni other than oxides and halides in our tests, it told rightly whether a magnet has a net moment or is an antiferromagnet in 82 of 96, made strong magnets' net moments 14% too large on average, and gave moments to 13 of 22 that have no magnetic order. Its competing phases and elements may have used any of our builds. Put on one zero, their energies agreed within 0.13 meV per atom in nine of ten, but about one magnetic run in fifty ended in another state."}, "notes": ["The moments are spins alone, and a site's is that within a sphere whose radius is about 0.4 of its atom's shortest bond.", "Plain r²SCAN's moments in the antiferromagnetic metals that we tested were about right where the measured ones are large, but 1 to 2 μB too high where those are about 2 μB or less. Plain r²SCAN also gives moments, small or large, to many metals that have no magnetic order."], "caution": "Some of these results are doubtful; see the notes after them.", "structure": {"cell": {"a": 9.036, "c": 13.236}, "sites": [["La", "6c", 0, 0, 0.3397], ["Mn", "6c", 0, 0, 0.0976], ["Zn", "9d", 0.5, 0, 0.5], ["Zn", "18f", 0.2852, 0, 0], ["Zn", "18h", 0.1658, 0.8342, 0.4867]], "relaxed_in": "r²SCAN", "starting_structure": "a calculated one from the Alexandria database"}, "values": {"magnetic_order": "antiferromagnetic", "kind_of_order_is_decided_in_this_method": true, "net_moment_μB_per_formula_unit": 0.0, "site_moments_μB": {"La": [0.04, -0.04], "Mn": [3.89, -3.89]}, "list_of_orders": [{"order": "the ground state's order (spins opposed in all of the Mn–Mn pairs at 2.69 Å and all at 5.50 Å)", "energy_meV_per_magnetic_atom": -57}, {"order": "spins opposed in all of the Mn–Mn pairs at 2.69 Å and 2/3 at 5.50 Å", "energy_meV_per_magnetic_atom": -53}, {"order": "spins opposed in all of the Mn–Mn pairs at 2.69 Å and none at 5.50 Å", "energy_meV_per_magnetic_atom": -51}, {"order": "spins opposed in none of the Mn–Mn pairs at 2.69 Å and 2/3 at 5.50 Å", "energy_meV_per_magnetic_atom": -42}, {"order": "parallel spins", "energy_meV_per_magnetic_atom": 0}]}, "ground_state": {"method": "r²SCAN", "program": "dft", "energy_above_hull_meV_per_atom": 10}, "notes_on_the_results": {"notes": ["By their coarse meshes of k-points, the list's energies can be several meV off.", "Spins are opposed in all of the Mn–Mn pairs at 2.58 Å. The spins form alternating (012) layers, 2.0 to 3.1 Å apart.", "This is the lowest state found from eight collinear starts. The list's distances and energies, per Mn, are from rougher runs with fewer k-points, on the structure relaxed from parallel spins. With the two compared states relaxed and with the full k-points, this state lies 77 meV per Mn below parallel spins. The list leaves out further states, from −39 up."]}}